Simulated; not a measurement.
{"formula": "Cu3Au2Zn2", "space_group": "C2/m", "property": "plasma frequency and Fermi velocity", "method": {"name": "r²SCAN", "program": "The DFT code and BoltzTraP2 26.3.1", "known_error": "In our tests on 28 metals, its plasma frequencies missed the measured ones by 13% in the median and were mostly too high, most of all in the magnets Fe and FeSn, at 1.7 and 2.6 times the measured."}, "notes": ["BoltzTraP2 interpolated the bands from 3140 irreducible k-points. The sums over the Fermi surface are at 300 K, without spin–orbit coupling. The plasma frequency is Drude's, unscreened. All electrons are taken to have one mean free path λ, which isn't calculated. Correlations that make electrons heavier are left out."], "structure": {"cell": {"a": 12.335, "b": 2.743, "c": 6.569, "beta": 118.44}, "sites": [["Cu", "2a", 0, 0, 0], ["Cu", "4i", 0.3015, 0, 0.7228], ["Au", "4i", 0.3646, 0, 0.1782], ["Zn", "4i", 0.0815, 0, 0.4237]], "relaxed_in": "r²SCAN", "starting_structure": "a calculated one from the Alexandria database"}, "values": {"plasma_frequency_eV": 7.39, "rms_fermi_velocity_1e5_m_per_s": 10.5, "resistivity_times_mean_free_path_1e-16_ohm_m2": 9.91, "lowest_plasma_frequency_eV": 7.06, "highest_plasma_frequency_eV": 7.71, "resistivity_times_mean_free_path_along_best_axis_1e-16_ohm_m2": 9.54, "resistivity_times_mean_free_path_along_worst_axis_1e-16_ohm_m2": 10.4}, "ground_state": {"method": "r²SCAN", "program": "dft", "energy_above_hull_meV_per_atom": 75, "magnetic_order": "none"}, "notes_on_the_results": {"notes": ["The plasma frequency is 7.71 eV along a, 7.39 normal to the ab plane and 7.06 along b, with a root mean square of 7.39. On their own k-mesh, these sums have 0.27 states per eV and atom at the Fermi level.", "The resistivity times λ is 9.54 × 10⁻¹⁶ Ω m² along a, 9.84 along b and 10.4 normal to the ab plane, with a harmonic mean of 9.91.", "The remaining notes are on the crystal's structure and ground state.", "The crystal's relaxation began in space group P-1 with 7 atoms in the primitive cell, and ended within 0.03 Å of the higher symmetry of space group C2/m."]}, "run_times": {"this_property": ["r²SCAN single point with band energies, 7 runs (7 atoms, 490 k-points): from 14 s (bands at 320 k-points) to 22 s (bands at 1,142 k-points) on 16 vCPUs (AMD EPYC), summing to 2.0 min.", "BoltzTraP2, band interpolation and Boltzmann transport, 3 runs (7 atoms, 6 bands): from 10 s (394 irreducible k-points) to 49 s (3,140 irreducible k-points) on 4 vCPUs (Intel Xeon), summing to 72 s.", "Together these used 37 vCPU-minutes."]}}